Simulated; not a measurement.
{"property": "capture of carriers at a defect's level", "host": "silicon", "formula": "Si", "space_group": "Fd-3m", "defect": "Ga on a site of Si next to In on a site of Si", "symbol": "Ga_Si–In_Si", "level": "(-1/-2)", "series": ["Capture at the levels of Ga_Si–In_Si in silicon", "Capture at the (-1/-2) level of Ga_Si in silicon, alone and with a neighbouring defect", "Capture at the (-1/-2) level of In_Si in silicon, alone and with a neighbouring defect"], "method": "Every value is calculated by DFT, and not measured, in our plane-wave PAW DFT code. Each is under its method's name: the screened hybrid HSE06; DD-r²SCAN, which is r²SCAN with a share of 1/ε∞ = 0.089 of unscreened exact exchange; the middle-range hybrid HISS; or plain r²SCAN, whose gap is too narrow. The cell has 216 sites, on r²SCAN's lattice, with a shifted 2×2×2 k-mesh and smooth cutoffs centred on 300 eV (HSE06 and HISS) and 360 eV (DD-r²SCAN and r²SCAN). Each charge's start came from a search of many sites, shapes and spins in r²SCAN and HSE06, on an earlier build. HSE06 relaxed those starts. To find two states that a downhill path joins, one charge's structure is then given the other charge and relaxed. Each method relaxed both states at those spins, and followed each along the line through the minima, with closed shells kept unpolarised. Lower electronic states were searched for at both minima's structures, and not at the other points. The points take a looser SCF tolerance than the default, which moved a test's energy by under 0.2 meV. Where the carrier leaves its orbital on the defect, the difference of the two curves is extended as a straight line. Levels have Kumagai and Oba's correction (Phys. Rev. B 89, 195205), and count from that method's own band edges. Cross-sections follow Alkauskas, Yan and Van de Walle (Phys. Rev. B 90, 075202), on each method's anharmonic curves. All take HSE06's electron–phonon coupling with the bands within 26 meV of the edge, uncorrected for the cell's charge, and a point charge's Sommerfeld factor at HSE06's harmonic mean mass. That analysis is by our own code. There is no spin–orbit coupling, dispersion term, vibrational entropy or narrowing of the gap by vibrations.", "lab_check": {"result": "This kind missed most of the marks that were set before it was compared with measurements. Only its levels passed. The figures are HSE06's, mostly for Si, Ge and GaN, and no gate oxide or silicon nitride was checked.", "levels": "Passed in HSE06 and DD-r²SCAN, and missed in the other two. 55 of 57 were found, and missed by 0.13 eV on average (10% of the gap), and by up to 0.67. DD-r²SCAN's missed by 0.13, HISS's by 0.18 and r²SCAN's by 0.28. Differences within a host missed by 0.14 eV, which is 90% of their mean size, though those over 0.2 eV had the right sign in 93% of pairs. The only three in oxides (Ga₂O₃ and ZnO) were all about 0.4 eV too shallow (34 to 71% of their depth). HSE06's gaps of GaN and AlN are 8% too narrow, and the other hybrids' 5 to 16% too wide. Oxides' gaps may be further off.", "relaxation_energies": "Missed. 20 were too large by 0.17 eV on average (53% of the measured mean), as an offset and not a factor, and the other hybrids' were larger still. In GaN about 0.07 eV of that comes from how the measured ones are defined. Changes within a host were good to 28%, and those over 0.1 eV had the right sign in 96% of pairs. Ten phonon energies were 37% too low, largely as they leave out the ions beyond the cell.", "light": "Missed. All 16 energies were too low, by 0.45 eV on average (17%; DD-r²SCAN's missed by 12% and HISS's by 11%) and by up to 1.3 in ZnO, though changes over 0.2 eV within a host all had the right sign. Ten widths in GaN were within 11% on average, but their order was unreliable.", "cross_sections": "Missed badly. 30 of 44 got a value. The 16 that release under three times their relaxation energy were off by a median factor of 10, and by up to 10⁵. The other 14 were off by a median factor of about 6,000, and by up to 10¹⁰ or more, nearly all too low, as were all 7 at attractive centres.", "barriers": "Missed. The cross-sections' own had a value for only 11, which missed by 0.02 eV on average, or as much as their size. Of the 16 classical barriers on the curves, 8 were under 0.1 eV, and the rest were 0.12 to 2.3 eV. So a high barrier or a small cross-section here doesn't show that the real capture is slow."}, "known_error": "A random sample, of 69 levels of 25 defects, was repeated in HSE06 in a cell about twice as large, at one k-point. In gaps over 2 eV the levels moved by 0.3% of the gap on average, the relaxation energies by 1.5% of their mean and the barriers by 5% of theirs. In narrower gaps those were 1.3%, 7% and 27%, the last mostly in a few cases. Cross-sections typically moved under twofold, but at worst by over 10⁵ (in Ge). By the later, fuller set of those repeats, about one in nine distances between the minima, and one in seven Huang–Rhys factors, moved by 10% or more. Searching 26 crossings in all coordinates changed their barriers by about 20% of their mean, and lowered 5 by over 0.1 eV. In a small cell, VASP's HSE06 repeated 172 sums of the two relaxation energies to 0.3% of their mean in the wider gaps, and to 0.5% in the narrower. In one more it ended in another electronic state, and was 55% higher. A barrier that rests on an extended curve is rough. Searching 61 defects again, with three times the random moves, found a lower state at 7 of their 183 stable charges (4%).", "definitions": "Q is the mass-weighted distance along the straight line from the higher charge's minimum (x = 0) to the lower's (x = 1). A charge's relaxation energy is its energy at the other's structure above its own minimum. Its phonon energy is from the cell's curvature along Q about that minimum, and its Huang–Rhys factor counts the phonons in its relaxation. A barrier on the curves is the least classical energy at which the two states meet, with the carrier at its band's edge. Tunnelling or a crossing off the line can make a real activation energy far lower, and a repulsive centre's field adds to it. Marcus's is (released − λ)²/4λ, for the mean relaxation energy λ, where the two are within twofold. A capture is inverted if it releases more than the final charge's relaxation energy. Light's energies are vertical ones, between the level and that band's edge. They're given where they lie in the gap and both charges keep the carrier on the defect, and don't show that it glows. A width is at half height, for a Gaussian. It takes one vibration along the line for all those in the cell, and so is narrower than they would give wherever soft and stiff ones both take part. A cross-section is for direct capture by many phonons alone, into one final structure, and is the coefficient over √(3kT/m), with the density-of-states mass. It leaves out capture through excited or hydrogen-like states, other vibrations, Auger capture and light, so a real one can be far larger. The carrier is taken to be in its band, though many oxides trap holes by themselves. A host's atom between the sites, with an empty site beside it, has sometimes just swung aside by about 1 Å, with its bonds whole. A small v is a vacancy.", "notes_with_values_in_HSE06_unless_they_name_another_method": ["Some of these results are doubtful; see the notes after them."], "band_gap_eV": {"HSE06": 1.14, "DD-r²SCAN": 1.15, "HISS": 1.42, "r²SCAN": 0.77}, "level_above_valence_band_eV": {"HSE06": 1.1, "DD-r²SCAN": 1.08, "HISS": 1.3, "r²SCAN": 0.87}, "distance_between_the_minima_u½Å": {"HSE06": 1.68, "DD-r²SCAN": 1.59, "HISS": 1.7, "r²SCAN": 1.5}, "longest_move_of_an_atom_Å": {"HSE06": 0.1, "DD-r²SCAN": 0.09, "HISS": 0.1, "r²SCAN": 0.08}, "states": [{"charge": -1, "net_spin_μB": 1, "structure_in_HSE06": "One Ga lies on a 4-fold site of Si, with 3 Si at 2.36 Å and 1 In at 2.70 Å. One In lies on a 4-fold site of Si, with 3 Si at 2.52 Å and 1 Ga at 2.70 Å. Those two atoms are 2.70 Å apart.", "relaxation_energy_eV": {"HSE06": 0.18, "DD-r²SCAN": 0.17, "HISS": 0.2, "r²SCAN": 0.14}, "phonon_energy_meV": {"HSE06": 22, "DD-r²SCAN": 23, "HISS": 23, "r²SCAN": 22}, "Huang_Rhys_factor": {"HSE06": 8.0, "DD-r²SCAN": 7.3, "HISS": 8.7, "r²SCAN": 6.4}}, {"charge": -2, "net_spin_μB": 0, "structure_in_HSE06": "One Ga lies on a 4-fold site of Si, with 3 Si at 2.36 Å and 1 In at 2.52 Å. One In lies on a 4-fold site of Si, with 1 Ga at 2.52 Å and 3 Si at 2.52 Å. Those two atoms are 2.52 Å apart.", "relaxation_energy_eV": {"HSE06": 0.19, "DD-r²SCAN": 0.17, "HISS": 0.21, "r²SCAN": 0.15}, "phonon_energy_meV": {"HSE06": 25, "DD-r²SCAN": 26, "HISS": 26, "r²SCAN": 25}, "Huang_Rhys_factor": {"HSE06": 7.4, "DD-r²SCAN": 6.8, "HISS": 7.9, "r²SCAN": 6.0}}], "electron_capture": {"reaction": "Ga_Si–In_Si(-1) + e⁻ → Ga_Si–In_Si(-2)", "centre": "repulsive", "energy_released_eV": {"HSE06": 0.04, "DD-r²SCAN": 0.07, "HISS": 0.12, "r²SCAN": -0.1}, "barrier_on_the_curves_eV": {"HSE06": 0.03, "DD-r²SCAN": 0.02, "HISS": 0.01, "r²SCAN": 0.1}, "Marcus's_barrier_eV": {"HSE06": 0.03, "DD-r²SCAN": 0.02, "HISS": 0.01, "r²SCAN": 0.1}, "absorbed_light_that_frees_the_carrier_eV": {"HSE06": 0.21, "DD-r²SCAN": 0.23, "HISS": 0.31}, "doubts_on_the_cross_section": "With the coupling at Ga_Si–In_Si(-1) instead, HSE06 gives 5e-18 cm².", "direct_multiphonon_cross_section_at_300_K_cm²": {"HSE06": 4.2e-19, "DD-r²SCAN": 9e-19, "HISS": 1.4e-18}, "its_range_among_the_hybrids_in_decades": 0.5, "in_HSE06": {"coupling_eV_per_u½Å": 0.0022, "coupling_taken_at": "Ga_Si–In_Si(-2)", "Sommerfeld_factor_at_300_K": 0.034, "coefficient_at_300_K_cm³_per_s": 8.8e-12, "cross_section_cm²": {"150 K": 1e-19, "450 K": 7.1e-19}, "its_activation_energy_near_300_K_eV": 0.04}}, "hole_capture": {"reaction": "Ga_Si–In_Si(-2) + h⁺ → Ga_Si–In_Si(-1)", "centre": "attractive", "energy_released_eV": {"HSE06": 1.1, "DD-r²SCAN": 1.08, "HISS": 1.3, "r²SCAN": 0.87}, "barrier_rests_on_an_extended_curve_in": "HSE06, DD-r²SCAN and r²SCAN", "barrier_on_the_curves_eV": {"HSE06": 2.33, "DD-r²SCAN": 2.45, "HISS": "not found, as too few points count", "r²SCAN": "1.4 to over 2.5, by where the extension begins"}, "Marcus's_barrier_eV": {"HSE06": 1.17, "DD-r²SCAN": 1.22, "HISS": 1.48, "r²SCAN": 0.89}, "emitted_light_eV": {"HSE06": 0.92, "DD-r²SCAN": 0.91, "HISS": 1.1, "r²SCAN": 0.73}, "its_width_at_0_K_eV": {"HSE06": 0.15, "DD-r²SCAN": 0.15, "HISS": 0.16, "r²SCAN": 0.13}, "doubts_on_the_cross_section": "In HSE06 the capture releases over three times its relaxation energy, where one vibration gives far too little, and other routes usually take over. An attractive centre often captures much faster through its hydrogen-like states.", "direct_multiphonon_cross_section_at_300_K_cm²": {"HSE06": "under 1e-24", "DD-r²SCAN": "under 1e-24"}, "in_HSE06": {"coupling_eV_per_u½Å": 0.019, "coupling_taken_at": "Ga_Si–In_Si(-1)", "Sommerfeld_factor_at_300_K": 14.0}}, "agreement_between_methods": {"the_level_lies": {"in the gap's upper half": "HSE06, DD-r²SCAN and HISS", "outside the gap": "r²SCAN"}, "the_lower_barrier_on_the_curves_is": {"the electron's": "HSE06 and DD-r²SCAN"}, "the_electron's_capture_is": {"not inverted": "HSE06, DD-r²SCAN, HISS and r²SCAN"}, "the_hole's_capture_is": {"inverted": "HSE06, DD-r²SCAN, HISS and r²SCAN"}, "range_of_λ_among_the_hybrids_as_percent_of_its_mean": 19}, "atoms_in_HSE06": {"orbital_that_takes_the_carrier": "By Löwdin's projections at x = 0.5 and one k-point, which can make like atoms differ, it has 27% on Ga1 (mostly p) and 25% on In1 (mostly p), and 6% on the half of the atoms that is furthest from the defect.", "bonds_and_near_distances_that_change_most_Å_from_-1_to_-2": ["Ga1–In1 2.701 → 2.520", "Si9–Si3 2.352 → 2.330", "Si2–Si8 2.352 → 2.330", "Si7–Si1 2.352 → 2.330", "Si6–Si11 2.343 → 2.323", "Si10–Si5 2.343 → 2.323"], "columns": "atom | place at x = 0, in Å from the defect's middle | move to x = 1, in Å | moments at x = 0 and 1, in μB", "nearest_atoms": ["Ga1 | 0.78 -0.78 -0.78 | -0.06 0.06 0.06 | 0.23 0.00", "In1 | -0.78 0.78 0.78 | 0.05 -0.05 -0.05 | 0.23 0.00", "Si1 | -0.81 -2.02 -2.02 | 0.06 -0.01 -0.01 | 0.03 0.00", "Si2 | 2.02 -2.02 0.81 | 0.01 -0.01 -0.06 | 0.03 0.00", "Si3 | 2.02 0.81 -2.02 | 0.01 -0.06 -0.01 | 0.03 0.00", "Si4 | -2.19 -0.76 2.19 | -0.01 0.06 0.01 | 0.03 0.00", "Si5 | -2.19 2.19 -0.76 | -0.01 0.01 0.06 | 0.03 0.00", "Si6 | 0.76 2.19 2.19 | -0.06 0.01 0.01 | 0.03 0.00", "Si7 | 0.59 -3.35 -3.35 | 0.00 -0.02 -0.02 | 0.03 0.00", "Si8 | 3.35 -3.35 -0.59 | 0.02 -0.02 0.00 | 0.03 0.00", "Si9 | 3.35 -0.59 -3.35 | 0.02 0.00 -0.02 | 0.03 0.00", "Si10 | -3.48 3.48 0.71 | -0.02 0.02 0.01 | 0.02 0.00", "Si11 | -0.71 3.48 3.48 | -0.01 0.02 0.02 | 0.02 0.00"]}, "curves_in_HSE06": {"columns": "x | Q in u½Å | the cell's energy in eV above its own minimum, of Ga_Si–In_Si(-1) | of Ga_Si–In_Si(-2). Brackets mark a point that the curve leaves out, as one charge's electrons are changing their state there or before it, and a dash one that wasn't obtained.", "points": ["-4.92 | -8.24 | 2.703 | –", "-3.24 | -5.43 | 1.324 | –", "-2.00 | -3.36 | 0.570 | (1.168)", "-0.91 | -1.53 | 0.128 | 0.595", "0.00 | 0.00 | 0.000 | 0.186", "0.25 | 0.42 | 0.010 | 0.108", "0.50 | 0.84 | 0.042 | 0.050", "0.75 | 1.26 | 0.097 | 0.013", "1.00 | 1.68 | 0.177 | 0.000", "1.83 | 3.06 | 0.641 | 0.166", "2.54 | 4.26 | (1.272) | 0.643", "3.18 | 5.34 | – | 1.447", "3.79 | 6.36 | – | 2.658"]}, "host_crystal": {"primitive_cell_Å": ["0.0000 2.7221 -2.7221", "-2.7221 -2.7221 0.0000", "0.0000 2.7221 2.7221"], "supercell_matrix": [[-3, -6, -3], [-3, 0, 3], [-3, 0, -3]], "nearest_image_Å": 16.3, "means_over_directions_in_HSE06": {"optical_permittivity": 11.22, "static_permittivity": 11.2}, "masses_of_one_band_and_valley_in_HSE06": {"electron": {"density_of_states": 0.32, "harmonic_mean": 0.26}, "hole": {"density_of_states": 0.57, "harmonic_mean": 0.22}}}, "notes_on_the_results": {"notes_with_values_in_HSE06_unless_they_name_another_method": ["In the search for starts this pair at -2 lay above its separated parts at every Fermi level, so there it isn't bound, and would last only while they can't move.", "In r²SCAN the level lies outside the gap, so one of the two charges would give up its carrier to a band.", "In r²SCAN the range of the hole's barrier includes an extension from a point at which two orbitals seem to mix, which tends to be too high."]}, "run_times": ["HSE06 relaxation and search for lower electronic states in our DFT code, 3 runs (216 atoms): 31 to 39 s each on one H100.", "HSE06 in our DFT code: both charges' relaxations, the points of both curves, and the searches for lower electronic states (216 atoms): 258 s on one H100.", "HSE06 relaxation of the perfect supercell, and band edges in the primitive cell, in our DFT code (216 atoms): 23 s on one H200.", "HSE06 electron–phonon couplings with the band edges in our DFT code (216 atoms): 246 s on one H100.", "DD-r²SCAN in our DFT code: both charges' relaxations, the points of both curves, and the searches for lower electronic states (216 atoms): 530 s on one H100.", "DD-r²SCAN relaxation of the perfect supercell, and band edges in the primitive cell, in our DFT code (216 atoms): 19 s on one H200.", "HISS in our DFT code: both charges' relaxations, the points of both curves, and the searches for lower electronic states (216 atoms): 311 s on one H100.", "HISS relaxation of the perfect supercell, and band edges in the primitive cell, in our DFT code (216 atoms): 29 s on one H100.", "r²SCAN in our DFT code: both charges' relaxations, the points of both curves, and the searches for lower electronic states (216 atoms): 3,839 s on 32 vCPUs (Intel Xeon Platinum 8488C).", "r²SCAN relaxation of the perfect supercell, and band edges in the primitive cell, in our DFT code (216 atoms): 34 s on 32 vCPUs (AMD EPYC)."]}